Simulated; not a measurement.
{"material": "amorphous SiO₂/largely crystalline HfO₂ with an oxide layer of 75% La and 25% Nb", "family": "dipole layers between amorphous silica and largely crystalline hafnia", "design": {"dopant": "Nb", "codopant": "La", "share": 75}, "added_cations_1e14_per_cm2": {"La": 5.44, "Nb": 1.81}, "method": "Learned potentials made this structure. NEP89 quenched the two films, and PET-MAD relaxed them, and then, with every mass set to 25 u, melted the middle of the stack at 5000 K, held it at 3200 K for 4.5 ps, cooled it to 1400 K in 9 ps and then to 100 K, and relaxed it. r²SCAN at 500 eV (PAW, Γ point, dipole correction) then relaxed it for up to 12 steps, towards 0.12 eV/Å. Atoms tagged 0 stayed where the potentials put them, and those tagged 2 moved as one body. The undoped stacks' and crystalline oxides' values were calculated beforehand in the DFT code, with the same PAW files. A threshold shift is the vacuum step of a blank, which is the same stack with a layer of HfO₂, less this stack's.", "check_against_measurements": "This method missed its check: for six elements, differences between mean shifts were 0.32 V off, where 0.25 was allowed and predicting no change gives 0.44. That supports a large change's direction, and not its size. The other quantities are unchecked. No measured shift was compared for Nb.", "limits": "There is no silicon channel, gate metal or fixed charge, and the layer was put at the interface by hand. The potentials have no explicit long-range electrostatics. PET-MAD's energies favour large dipoles more than r²SCAN's do, so it probably exaggerates differences between layers. The slab's free faces can set its gap. The melt's height is fixed by an assumed volume for each oxide, which the added thickness mostly repeats.", "note": "This is one small glass. Its step scatters from glass to glass by 0.6 to 1.2 V, depending on the layer, so only the mean of many is a prediction. A state's shares are as the DFT code divides it among the atoms, and another division would give other shares.", "zero_of_the_shifts": "The blank only adds HfO₂ to HfO₂, which should shift nothing, yet its vacuum step lies 0.26 ± 0.05 V from that of the stack with no layer, for an unknown cause. So the zero of these shifts is unsure by about that much, and those from the blank were mostly more negative than the measured ones.", "threshold_shift_of_all_cells_V": {"mean": -0.548, "standard_error": 0.065, "cells": 128, "mean_from_the_stack_with_no_layer": -0.283}, "r2SCAN": {"vacuum_step_hafnia_less_silica_eV": -0.756, "slab_gap_eV": 4.044, "highest_filled_state_shares": {"Si": 0.0, "O": 0.94, "Hf": 0.04, "La": 0.01, "Nb": 0.0}, "lowest_empty_state_shares": {"Si": 0.02, "O": 0.33, "Hf": 0.03, "La": 0.03, "Nb": 0.59}, "threshold_shift_V": -1.265, "largest_force_left_eV_per_angstrom": 0.111, "dopants": {"La": {"effective_coordination_number": 5.98, "oxygen_bond_angstrom": 2.467, "share_of_its_oxygens_on_Si": 0.59, "share_of_its_oxygens_on_Hf": 0.38}, "Nb": {"effective_coordination_number": 4.29, "oxygen_bond_angstrom": 1.894, "share_of_its_oxygens_on_Si": 0.4, "share_of_its_oxygens_on_Hf": 0.3}}, "Si_O_Si_bridges": 39, "oxygens_on_one_Si": 18, "O_O_bonds": 0}, "structure_from_the_learned_potentials": {"cell_angstrom": [10.5, 10.5, 29.0], "elements": "Si O O Si O O Si O O O O O O O O O O O Si Si O Si O O O O Si Si O O Si O O Si Si O Si O Si Si O O O O Si Si O O O O O O O Si Si O O O Si Si Si O O Si O O O Si O O O Si O Hf Hf O Hf O O O Hf O O Hf O O O O O O Hf Hf Hf O O O O Hf O Hf Hf O O Hf Hf O O Hf O Hf Hf O Hf O Hf O Hf O O O O O Hf O O Hf O O O Hf O O O O O O O O O O O Hf O Hf La Nb O O O O La O La O La O La O O O O Nb La O O O", "tags": "1101100101110010011011110110010001000101000001111001001000110110100010101112221221122122211212112222111212211222211211112211221211212112212211121111111111111111111111", "positions_angstrom": [[5.603, 9.242, 10.598], [3.248, 6.644, 9.672], [6.627, 9.704, 5.214], [7.26, 10.12, 15.116], [8.91, 6.24, 11.591], [6.718, 4.893, 7.408], [4.509, 2.993, 8.121], [5.898, 2.884, 8.953], [7.6, 8.615, 7.506], [9.68, 0.549, 11.915], [8.558, 6.538, 8.95], [6.583, 8.09, 9.878], [5.556, 5.339, 5.07], [1.045, 4.351, 5.731], [4.402, 9.867, 9.668], [8.348, 3.036, 8.071], [1.243, 9.675, 5.345], [7.361, 4.604, 10.079], [1.882, 6.408, 10.58], [0.204, 8.68, 6.121], [4.862, 8.616, 11.847], [2.258, 2.119, 15.298], [1.718, 0.377, 12.442], [0.781, 7.441, 9.926], [4.457, 6.346, 7.19], [8.665, 3.659, 12.796], [0.904, 7.09, 13.51], [7.862, 9.688, 6.29], [9.864, 2.401, 6.034], [1.623, 4.809, 10.325], [4.021, 10.445, 8.23], [7.293, 3.114, 5.623], [2.915, 6.08, 5.097], [0.727, 3.59, 9.669], [3.371, 5.82, 8.253], [4.822, 3.277, 6.541], [7.117, 3.914, 8.651], [6.015, 0.147, 15.959], [1.555, 5.878, 5.987], [8.747, 5.478, 10.199], [3.652, 4.265, 8.67], [3.831, 10.454, 5.11], [1.917, 5.953, 7.568], [3.85, 1.557, 8.32], [6.113, 4.17, 6.069], [0.665, 0.738, 11.257], [9.801, 4.329, 9.813], [6.551, 8.994, 14.07], [3.01, 2.961, 14.109], [1.891, 1.73, 5.963], [5.171, 9.845, 7.249], [0.837, 2.237, 10.564], [8.015, 0.734, 6.779], [0.844, 2.901, 6.467], [6.265, 7.441, 14.475], [9.223, 9.119, 5.613], [2.683, 10.059, 7.395], [0.941, 3.118, 8.081], [0.222, 8.844, 9.338], [7.908, 8.017, 8.944], [2.395, 0.167, 5.908], [1.876, 6.775, 12.184], [6.737, 10.315, 11.074], [8.362, 2.306, 6.6], [0.868, 10.139, 10.028], [4.749, 7.971, 5.191], [0.517, 7.113, 5.729], [4.431, 6.442, 5.576], [9.095, 8.887, 9.723], [0.293, 8.938, 7.728], [2.192, 6.903, 19.108], [5.069, 9.499, 5.65], [1.656, 7.37, 14.929], [5.858, 2.158, 19.793], [6.921, 9.429, 19.816], [3.729, 9.108, 22.11], [4.846, 7.359, 22.399], [6.211, 0.356, 23.871], [8.799, 9.274, 19.008], [3.727, 5.613, 22.111], [4.844, 0.358, 22.396], [0.483, 8.58, 17.567], [5.538, 2.595, 17.762], [7.51, 9.102, 23.5], [3.729, 2.11, 22.109], [10.307, 7.338, 20.289], [8.979, 5.605, 22.111], [6.255, 2.102, 21.913], [8.654, 0.352, 23.922], [6.673, 2.551, 14.734], [0.731, 5.567, 19.693], [2.261, 9.106, 23.504], [3.734, 3.825, 18.142], [3.405, 3.86, 23.923], [0.084, 5.895, 17.803], [2.91, 5.336, 16.904], [8.654, 3.851, 23.92], [4.844, 3.861, 22.397], [8.659, 7.354, 23.928], [7.506, 2.102, 23.497], [1.567, 2.115, 19.822], [6.566, 7.116, 16.052], [10.435, 8.372, 13.211], [2.258, 2.109, 23.499], [3.71, 8.261, 19.15], [0.962, 3.859, 23.873], [8.981, 9.102, 22.11], [0.357, 9.184, 19.54], [8.521, 9.419, 15.86], [10.098, 7.354, 22.402], [10.094, 3.854, 22.397], [1.01, 9.097, 21.92], [7.509, 5.603, 23.5], [7.551, 0.991, 19.534], [4.618, 6.259, 16.27], [3.41, 7.361, 23.93], [9.029, 2.357, 19.085], [7.357, 7.183, 19.384], [7.433, 3.762, 19.628], [5.237, 0.309, 20.348], [6.257, 9.1, 21.916], [6.217, 7.354, 23.873], [1.609, 7.0, 16.977], [0.393, 1.994, 18.335], [6.212, 3.857, 23.871], [2.258, 5.609, 23.503], [2.386, 9.755, 19.278], [1.005, 2.102, 21.915], [4.884, 3.95, 20.228], [6.928, 3.526, 16.37], [6.256, 5.604, 21.915], [3.552, 7.91, 17.123], [1.007, 5.603, 21.917], [10.226, 3.754, 20.239], [2.168, 4.092, 19.421], [3.405, 0.36, 23.921], [8.978, 2.101, 22.107], [2.967, 2.598, 16.69], [0.967, 7.353, 23.878], [0.963, 0.358, 23.872], [4.873, 7.15, 20.329], [6.343, 5.543, 19.808], [8.423, 2.668, 17.272], [10.095, 0.353, 22.398], [4.17, 0.432, 17.27], [4.925, 3.072, 13.922], [10.426, 0.528, 20.311], [5.14, 4.435, 15.463], [5.511, 9.137, 18.475], [10.488, 5.759, 13.81], [8.359, 8.733, 12.163], [2.73, 0.502, 15.279], [10.429, 0.154, 14.441], [7.309, 6.697, 13.478], [3.743, 9.899, 13.321], [5.06, 1.274, 13.172], [7.3, 1.852, 12.171], [5.593, 3.835, 12.482], [5.383, 5.328, 17.987], [4.681, 7.155, 14.418], [3.483, 1.931, 19.145], [8.693, 5.239, 13.608], [8.645, 7.594, 17.426], [8.06, 0.43, 13.921], [0.677, 2.111, 15.111], [8.158, 4.89, 15.366]]}, "structure_after_r2SCAN": {"cell_angstrom": [10.5, 10.5, 29.0], "elements": "Si O O Si O O Si O O O O O O O O O O O Si Si O Si O O O O Si Si O O Si O O Si Si O Si O Si Si O O O O Si Si O O O O O O O Si Si O O O Si Si Si O O Si O O O Si O O O Si O Hf Hf O Hf O O O Hf O O Hf O O O O O O Hf Hf Hf O O O O Hf O Hf Hf O O Hf Hf O O Hf O Hf Hf O Hf O Hf O Hf O O O O O Hf O O Hf O O O Hf O O O O O O O O O O O Hf O Hf La Nb O O O O La O La O La O La O O O O Nb La O O O", "tags": "1101100101110010011011110110010001000101000001111001001000110110100010101112221221122122211212112222111212211222211211112211221211212112212211121111111111111111111111", "positions_angstrom": [[5.622, 9.297, 10.561], [3.274, 6.668, 9.649], [6.627, 9.704, 5.214], [7.223, 10.31, 14.965], [8.953, 6.332, 11.51], [6.718, 4.893, 7.408], [4.509, 2.993, 8.121], [5.898, 2.891, 8.957], [7.6, 8.615, 7.506], [9.666, 0.605, 11.812], [8.554, 6.551, 8.892], [6.61, 8.126, 9.884], [5.556, 5.339, 5.07], [1.045, 4.351, 5.731], [4.371, 9.846, 9.654], [8.348, 3.036, 8.071], [1.243, 9.675, 5.345], [7.392, 4.615, 10.064], [1.905, 6.441, 10.542], [0.204, 8.68, 6.121], [4.911, 8.695, 11.83], [2.197, 2.313, 15.081], [1.697, 0.436, 12.392], [0.803, 7.462, 9.879], [4.457, 6.346, 7.19], [8.652, 3.826, 12.677], [0.913, 7.236, 13.394], [7.862, 9.688, 6.29], [9.864, 2.401, 6.034], [1.643, 4.844, 10.304], [4.021, 10.445, 8.23], [7.293, 3.114, 5.623], [2.915, 6.08, 5.097], [0.742, 3.63, 9.65], [3.371, 5.82, 8.253], [4.822, 3.277, 6.541], [7.117, 3.914, 8.651], [5.977, 0.392, 15.763], [1.555, 5.878, 5.987], [8.767, 5.518, 10.155], [3.652, 4.265, 8.67], [3.831, 10.454, 5.11], [1.917, 5.953, 7.568], [3.85, 1.557, 8.32], [6.113, 4.17, 6.069], [0.663, 0.783, 11.198], [9.824, 4.383, 9.754], [6.525, 9.173, 13.935], [2.917, 3.127, 13.858], [1.891, 1.73, 5.963], [5.171, 9.845, 7.249], [0.856, 2.283, 10.54], [8.015, 0.734, 6.779], [0.844, 2.901, 6.467], [6.259, 7.608, 14.298], [9.223, 9.119, 5.613], [2.683, 10.059, 7.395], [0.941, 3.118, 8.081], [0.237, 8.866, 9.328], [7.92, 8.029, 8.941], [2.395, 0.167, 5.908], [1.899, 6.84, 12.124], [6.726, 10.428, 10.938], [8.362, 2.306, 6.6], [0.888, 10.174, 9.982], [4.749, 7.971, 5.191], [0.517, 7.113, 5.729], [4.431, 6.442, 5.576], [9.111, 8.91, 9.692], [0.293, 8.938, 7.728], [2.174, 7.092, 18.877], [5.069, 9.499, 5.65], [1.73, 7.61, 14.743], [5.858, 2.36, 19.536], [6.889, 9.621, 19.556], [3.711, 9.318, 21.844], [4.829, 7.57, 22.133], [6.194, 0.567, 23.605], [8.774, 9.473, 18.758], [3.71, 5.823, 21.845], [4.826, 0.569, 22.13], [0.447, 8.786, 17.298], [5.49, 2.781, 17.525], [7.492, 9.312, 23.234], [3.711, 2.321, 21.843], [10.283, 7.552, 20.018], [8.962, 5.816, 21.845], [6.238, 2.313, 21.647], [8.636, 0.563, 23.656], [6.616, 2.768, 14.429], [0.705, 5.77, 19.447], [2.244, 9.317, 23.238], [3.696, 4.025, 17.899], [3.387, 4.07, 23.657], [0.054, 6.089, 17.559], [2.865, 5.533, 16.682], [8.636, 4.061, 23.655], [4.826, 4.071, 22.131], [8.641, 7.564, 23.662], [7.489, 2.312, 23.231], [1.508, 2.352, 19.565], [6.53, 7.299, 15.879], [10.435, 8.495, 13.076], [2.241, 2.319, 23.233], [3.682, 8.451, 18.91], [0.945, 4.069, 23.607], [8.963, 9.312, 21.844], [0.312, 9.401, 19.263], [8.474, 9.588, 15.707], [10.08, 7.564, 22.136], [10.076, 4.064, 22.132], [0.992, 9.308, 21.654], [7.491, 5.813, 23.234], [7.533, 1.176, 19.294], [4.575, 6.436, 16.049], [3.393, 7.571, 23.664], [9.007, 2.519, 18.804], [7.324, 7.375, 19.138], [7.428, 3.97, 19.321], [5.204, 0.521, 20.068], [6.24, 9.31, 21.65], [6.199, 7.564, 23.607], [1.59, 7.196, 16.762], [0.375, 2.208, 18.047], [6.195, 4.067, 23.605], [2.241, 5.819, 23.237], [2.362, 9.95, 19.0], [0.988, 2.313, 21.649], [4.877, 4.148, 19.98], [6.878, 3.653, 16.112], [6.239, 5.814, 21.649], [3.526, 8.104, 16.891], [0.989, 5.813, 21.651], [10.209, 3.942, 19.968], [2.14, 4.314, 19.176], [3.387, 0.57, 23.655], [8.96, 2.312, 21.841], [2.938, 2.814, 16.442], [0.95, 7.564, 23.612], [0.945, 0.569, 23.606], [4.858, 7.349, 20.072], [6.317, 5.734, 19.549], [8.343, 2.725, 16.993], [10.077, 0.563, 22.132], [4.095, 0.644, 17.097], [4.826, 3.29, 13.667], [10.385, 0.758, 20.033], [5.076, 4.595, 15.243], [5.477, 9.327, 18.226], [10.499, 5.933, 13.796], [8.358, 8.91, 12.091], [2.646, 0.688, 15.113], [10.418, 0.304, 14.388], [7.348, 6.876, 13.346], [3.763, 10.042, 13.242], [5.002, 1.461, 12.956], [7.239, 2.016, 12.041], [5.468, 4.048, 12.223], [5.343, 5.511, 17.748], [4.682, 7.299, 14.204], [3.418, 2.148, 18.902], [8.714, 5.397, 13.503], [8.624, 7.734, 17.211], [8.041, 0.601, 13.78], [0.612, 2.307, 14.933], [8.123, 5.072, 15.252]]}, "run_times": ["melt and quench of 2 cells with the learned potential PET-MAD, 64 runs (166 atoms): 2,450 to 6,468 s each on 4 vCPUs (AMD EPYC, Intel Xeon).", "r²SCAN relaxation, 128 runs (166 atoms): 124 to 1,191 s each on 16 vCPUs (AMD EPYC, Intel Xeon).", "HSE06 single point, 4 runs (166 atoms): 526 to 824 s each on 16 vCPUs (AMD EPYC, Intel Xeon)."]}